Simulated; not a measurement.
{"material": "monolayer BiOI on In(101)", "family": "contacts to monolayer semiconductors", "design": {"channel": "BiOI", "contact": "In", "face": null}, "system": "monolayer BiOI on In(101)", "channel": "BiOI", "contact": "In", "contact_structure": "body-centred tetragonal", "contact_face": "(101)", "method": "One unstrained sheet on a slab of the contact, relaxed in r²SCAN+rVV10 by our DFT code, with 0.1 eV of Gaussian smearing, from a structure that the learned potential PET-MAD had chosen and relaxed. The Fermi level and the electrostatic potential are from r²SCAN+rVV10 single points in our DFT code. The work of separation is from r²SCAN+rVV10 single points on the whole and its two parts, in our DFT code. The free sheet's HSE06 band edges, from our DFT code, with spin–orbit shifts from HSE06 runs with and without the coupling in our DFT code, are placed by the electrostatic potential at the sheet's innermost atoms. The values are the cells' weighted mean. The check against measurements used spin–orbit shifts from r²SCAN+rVV10 in VASP, and wasn't repeated with the shifts that are used here.", "check_against_measurements": {"summary": "Against published spectra of 18 monolayers on clean conductors (such as those of Bruix et al.), hole barriers were 0.20 eV off (root mean square, and 0.64 at worst), and the change from one channel to another 0.13 eV off, while three monolayer transistors' electron barriers (Xing et al. and Liu et al.) were 0.16 to 0.63 eV under the calculated ones. The change from one contact to another is much less sure: in those spectra it was 0.23 eV off, no better than predicting no change (0.20), and in devices, mostly of thicker flakes that were calculated as one sheet, it was 0.34 eV off against 0.42, a gain that rests on one laboratory's series, with only 5 of 14 large calculated changes measured at half their size or more. One more measured contact gave no result, as its relaxation didn't settle. A later comparison, with one spectrum each of MoSSe, WSSe, PtTe₂, phosphorene, arsenene and PbI₂ (such as that of Sakano et al.), was worse: their hole barriers were 0.38 eV off (0.73 for phosphorene), and a change of channel 0.41 eV, against 0.73 for predicting none. Beyond those, only the dichalcogenides of Mo and W, PtSe₂, InSe and GaSe were compared. The other properties, the metallic compounds and most of the other contacts weren't.", "properties": {"electron barrier": {"bar": "missed, with an error of 0.23 eV in a change of contact in spectra, against 0.20 for predicting no change, though it met the bar in devices and, over all the spectra, for a change of channel", "least_change_taken_as_resolved": "0.45 eV"}, "hole barrier": {"bar": "missed, with an error of 0.23 eV in a change of contact in spectra, against 0.20 for predicting no change, though it met the bar in devices and, over all the spectra, for a change of channel", "least_change_taken_as_resolved": "0.45 eV"}}, "failed": {"a barrier's change between two contacts, against spectra": "an error in a change of 0.23 eV, against a bar of 0.40 and 0.20 for predicting no change, though it beat that against devices"}}, "limits": "This is an ideal, clean and static contact to an undoped sheet, unlike a metal that is evaporated straight onto one. The free sheet's edges are moved rigidly, which leaves out the contact's screening of the gap and the mixing of their states. Barriers read from transistors can be far lower. Only pure Fe, Co and Ni have spin, and no charge density wave is looked for, though a contact's free top layer can relax into one. The sheet can shift one thin slab's work function by up to about 0.3 eV.", "caution": "Some of these results are doubtful; see the notes after them.", "definitions": "The electron barrier is the sheet's conduction edge less the Fermi level, and the hole barrier the Fermi level less its valence edge. The spacing is between the two facing planes of atoms. The work of separation parts the two without letting either relax.", "free_sheet": {"structure": "matlockite type", "lattice_A": [3.984, 3.984], "ionisation_energy_eV": 6.767, "electron_affinity_eV": 4.824}, "values": {"electron_barrier_eV": -0.51, "hole_barrier_eV": 2.453, "work_function_of_slab_underside_eV": 3.945, "vacuum_level_change_on_adding_sheet_eV": 0.406, "rigid_work_of_separation_J_per_m2": 0.314, "spacing_between_outer_planes_A": 3.533}, "cells": [{"contact_thickness": "4 planes", "contact_strains": [0.0289, -0.0267], "area_A2": 47.63, "weight": 0.5, "values": {"electron_barrier_eV": -0.51, "hole_barrier_eV": 2.454, "work_function_of_slab_underside_eV": 3.918, "vacuum_level_change_on_adding_sheet_eV": 0.429, "rigid_work_of_separation_J_per_m2": 0.322, "spacing_between_outer_planes_A": 3.525}, "largest_force_eV_per_A": 0.02, "structure_from_learned_potential": {"cell_A": [[3.984, 3.984, 0.0], [-7.969, 3.984, 0.0], [0.0, 0.0, 31.686]], "symbols": ["Bi", "I", "Bi", "O", "O", "I", "Bi", "I", "Bi", "O", "O", "I", "Bi", "I", "Bi", "O", "O", "I", "In", "In", "In", "In", "In", "In", "In", "In", "In", "In", "In", "In", "In", "In", "In", "In", "In", "In", "In", "In"], "positions_A": [[-9.707, 9.58, 22.828], [-7.713, 11.57, 24.686], [-7.717, 11.572, 20.396], [-9.707, 11.57, 21.582], [-7.714, 9.578, 21.581], [-9.704, 9.579, 18.46], [-5.722, 5.596, 22.829], [-3.729, 7.586, 24.686], [-3.732, 7.587, 20.395], [-5.721, 7.586, 21.582], [-3.729, 5.595, 21.58], [-5.717, 5.597, 18.439], [-5.724, 9.581, 22.829], [-3.728, 11.57, 24.686], [-3.731, 11.57, 20.396], [-5.721, 11.571, 21.582], [-3.729, 9.578, 21.581], [-5.718, 9.58, 18.452], [0.845, 3.026, 15.052], [0.064, -0.187, 15.014], [-1.533, 5.399, 15.088], [-2.34, 2.229, 15.113], [-4.722, 4.602, 15.112], [0.329, 4.824, 12.338], [-0.468, 1.637, 12.338], [-6.046, 3.231, 12.338], [-2.858, 4.028, 12.338], [-5.249, 6.418, 12.338], [-4.123, 2.477, 9.706], [-0.935, 3.274, 9.706], [-6.514, 4.868, 9.706], [-3.326, 5.664, 9.706], [2.252, 4.071, 9.706], [-4.591, 4.114, 7.0], [-1.403, 4.91, 7.0], [0.988, 2.52, 7.0], [-3.794, 7.301, 7.0], [-2.2, 1.723, 7.0]]}, "structure_after_dft": {"cell_A": [[3.984, 3.984, 0.0], [-7.969, 3.984, 0.0], [0.0, 0.0, 31.686]], "symbols": ["Bi", "I", "Bi", "O", "O", "I", "Bi", "I", "Bi", "O", "O", "I", "Bi", "I", "Bi", "O", "O", "I", "In", "In", "In", "In", "In", "In", "In", "In", "In", "In", "In", "In", "In", "In", "In", "In", "In", "In", "In", "In"], "positions_A": [[-9.706, 9.579, 22.822], [-7.714, 11.572, 24.664], [-7.715, 11.573, 20.388], [-9.707, 11.572, 21.595], [-7.714, 9.579, 21.595], [-9.709, 9.577, 18.509], [-5.722, 5.594, 22.822], [-3.73, 7.587, 24.664], [-3.73, 7.587, 20.385], [-5.722, 7.587, 21.595], [-3.73, 5.594, 21.595], [-5.721, 5.595, 18.505], [-5.723, 9.579, 22.822], [-3.73, 11.572, 24.664], [-3.729, 11.569, 20.386], [-5.722, 11.571, 21.595], [-3.73, 9.58, 21.594], [-5.72, 9.58, 18.508], [0.88, 2.925, 14.984], [0.09, -0.274, 14.992], [-1.505, 5.307, 14.968], [-2.304, 2.124, 14.974], [-4.688, 4.511, 14.994], [0.329, 4.824, 12.317], [-0.468, 1.637, 12.317], [-6.046, 3.231, 12.317], [-2.858, 4.028, 12.317], [-5.249, 6.418, 12.317], [-4.123, 2.477, 9.713], [-0.935, 3.274, 9.713], [-6.514, 4.868, 9.713], [-3.326, 5.664, 9.713], [2.252, 4.071, 9.713], [-4.591, 4.114, 7.065], [-1.403, 4.91, 7.065], [0.988, 2.52, 7.065], [-3.794, 7.301, 7.065], [-2.2, 1.723, 7.065]]}}, {"contact_thickness": "5 planes", "contact_strains": [0.0289, -0.0267], "area_A2": 47.63, "weight": 0.5, "values": {"electron_barrier_eV": -0.509, "hole_barrier_eV": 2.452, "work_function_of_slab_underside_eV": 3.972, "vacuum_level_change_on_adding_sheet_eV": 0.383, "rigid_work_of_separation_J_per_m2": 0.307, "spacing_between_outer_planes_A": 3.54}, "largest_force_eV_per_A": 0.019, "structure_from_learned_potential": {"cell_A": [[3.984, 3.984, 0.0], [-7.969, 3.984, 0.0], [0.0, 0.0, 34.407]], "symbols": ["Bi", "I", "Bi", "O", "O", "I", "Bi", "I", "Bi", "O", "O", "I", "Bi", "I", "Bi", "O", "O", "I", "In", "In", "In", "In", "In", "In", "In", "In", "In", "In", "In", "In", "In", "In", "In", "In", "In", "In", "In", "In", "In", "In", "In", "In", "In"], "positions_A": [[-9.7, 9.593, 25.548], [-7.708, 11.582, 27.407], [-7.711, 11.585, 23.116], [-9.7, 11.583, 24.303], [-7.708, 9.591, 24.302], [-9.698, 9.591, 21.182], [-5.716, 5.609, 25.55], [-3.723, 7.598, 27.407], [-3.726, 7.6, 23.115], [-5.714, 7.598, 24.303], [-3.723, 5.608, 24.301], [-5.713, 5.608, 21.158], [-5.717, 9.594, 25.549], [-3.723, 11.582, 27.407], [-3.724, 11.583, 23.116], [-5.715, 11.583, 24.303], [-3.723, 9.591, 24.302], [-5.712, 9.591, 21.177], [0.858, 3.017, 17.767], [0.075, -0.191, 17.736], [-1.52, 5.394, 17.806], [-2.33, 2.223, 17.825], [-4.71, 4.598, 17.825], [0.329, 4.824, 15.046], [-0.468, 1.637, 15.046], [-6.046, 3.231, 15.046], [-2.858, 4.028, 15.046], [-5.249, 6.418, 15.046], [-4.123, 2.477, 12.379], [-0.935, 3.274, 12.379], [-6.514, 4.868, 12.379], [-3.326, 5.664, 12.379], [2.252, 4.071, 12.379], [-4.591, 4.114, 9.725], [-1.403, 4.91, 9.725], [0.988, 2.52, 9.725], [-3.794, 7.301, 9.725], [-2.2, 1.723, 9.725], [-5.058, 5.75, 7.0], [-1.871, 6.547, 7.0], [0.52, 4.157, 7.0], [-0.277, 0.969, 7.0], [-2.668, 3.36, 7.0]]}, "structure_after_dft": {"cell_A": [[3.984, 3.984, 0.0], [-7.969, 3.984, 0.0], [0.0, 0.0, 34.407]], "symbols": ["Bi", "I", "Bi", "O", "O", "I", "Bi", "I", "Bi", "O", "O", "I", "Bi", "I", "Bi", "O", "O", "I", "In", "In", "In", "In", "In", "In", "In", "In", "In", "In", "In", "In", "In", "In", "In", "In", "In", "In", "In", "In", "In", "In", "In", "In", "In"], "positions_A": [[-9.701, 9.591, 25.548], [-7.709, 11.583, 27.39], [-7.709, 11.584, 23.115], [-9.701, 11.583, 24.321], [-7.709, 9.591, 24.32], [-9.703, 9.589, 21.231], [-5.717, 5.606, 25.547], [-3.724, 7.599, 27.39], [-3.726, 7.599, 23.113], [-5.717, 7.599, 24.321], [-3.725, 5.606, 24.32], [-5.717, 5.608, 21.233], [-5.717, 9.591, 25.548], [-3.725, 11.583, 27.39], [-3.724, 11.582, 23.114], [-5.718, 11.583, 24.321], [-3.725, 9.591, 24.32], [-5.717, 9.59, 21.232], [0.815, 3.029, 17.711], [0.029, -0.168, 17.711], [-1.564, 5.415, 17.658], [-2.374, 2.235, 17.675], [-4.75, 4.621, 17.704], [0.329, 4.824, 15.012], [-0.468, 1.637, 15.012], [-6.046, 3.231, 15.012], [-2.858, 4.028, 15.012], [-5.249, 6.418, 15.012], [-4.123, 2.477, 12.372], [-0.935, 3.274, 12.372], [-6.514, 4.868, 12.372], [-3.326, 5.664, 12.372], [2.252, 4.071, 12.372], [-4.591, 4.114, 9.738], [-1.403, 4.91, 9.738], [0.988, 2.52, 9.738], [-3.794, 7.301, 9.738], [-2.2, 1.723, 9.738], [-5.058, 5.75, 7.069], [-1.871, 6.547, 7.069], [0.52, 4.157, 7.069], [-0.277, 0.969, 7.069], [-2.668, 3.36, 7.069]]}}], "notes_on_the_results": {"notes": ["in the slab's own method the sheet's conduction edge lies at −0.35 eV from the Fermi level, so with 0.1 eV of smearing electrons enter that band and hold the Fermi level there; the electron barrier uses HSE06's edge with its spin–orbit shift, which lies at −0.16 eV from that one", "a negative electron barrier means that there is none, and its size is overstated, by up to 0.16 eV, since in the slab's own method, which has no spin–orbit coupling, that band begins to fill so much later"]}, "run_times": ["starting structure from the learned potential PET-MAD, 2 runs (38 to 43 atoms): 21 to 24 s each on 16 vCPUs (AMD EPYC, Intel Xeon).", "r²SCAN+rVV10 relaxation in our DFT code, 2 runs (38 to 43 atoms): 167 to 172 s each on 16 vCPUs (AMD EPYC, Intel Xeon).", "r²SCAN+rVV10 single point in our DFT code, 2 runs (38 to 43 atoms): 83 to 246 s each on 16 vCPUs (AMD EPYC, Intel Xeon).", "r²SCAN+rVV10 single points on the whole and its two parts in our DFT code, 2 runs (38 to 43 atoms): 84 to 85 s each on 16 vCPUs (AMD EPYC).", "HSE06 run on the free sheet of BiOI for its spin–orbit shifts, without the coupling, started from r²SCAN, in our DFT code (6 atoms): 30 s on 16 vCPUs (Intel Xeon).", "HSE06 run on the free sheet of BiOI for its spin–orbit shifts, with the coupling, started from r²SCAN, in our DFT code (6 atoms): 369 s on 16 vCPUs (Intel Xeon)."]}